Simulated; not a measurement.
{"formula": "CaBr2", "space_group": "Pnnm", "property": "relaxed structure and ground state", "method": {"name": "AM05", "program": "VASP 6.6.1", "in_general": "The crystal is relaxed with density functional theory in VASP, a plane-wave PAW code, using AM05, a GGA functional, with spin. DFT starts from a learned potential's guess (PET-MAD or PET-OMat) where that lies near the starting structure, and from the starting structure too where the guess goes far. A few collinear magnetic orders are tried wherever a moment survives, and the relaxation keeps the starting symmetry unless such an order lowers it. All this is at 0 K, for perfectly ordered crystals, without zero-point energy, spin–orbit coupling, a Hubbard U or long-range dispersion forces. VASP gives the energies, forces and stresses, and our own optimiser moves the atoms and the cell, with the stress corrected for the finite cutoff."}, "structure": {"cell": {"a": 6.641, "b": 6.899, "c": 4.342}, "sites": [["Ca", "2a", 0, 0, 0], ["Br", "4g", 0.2746, 0.3304, 0]], "relaxed_in": "AM05", "starting_structure": "a measured one from the Crystallography Open Database", "before_relaxation": {"space_group": "Pnnm", "cell": {"a": 6.584, "b": 6.871, "c": 4.342}, "sites": [["Ca", "2a", 0, 0, 0], ["Br", "4g", 0.275, 0.325, 0]]}}, "values": {"volume_Å3_per_atom": 33.16, "density_g_per_cm3": 3.34, "formation_energy_eV_per_atom": -2.005, "band_gap_eV": 4.56, "least_direct_gap_eV": 4.56, "magnetic_order": "none"}, "measured": ["Measured at an unlisted temperature: a = 6.584 Å, b = 6.871 Å and c = 4.342 Å (Brackett et al., Journal of Inorganic and Nuclear Chemistry 25, 1295, 1963; COD 4031227). The relaxed volume is 1.3% larger. In the measured cell, the relaxed fractional coordinates put every atom within 0.04 Å of its measured place."], "notes_on_the_results": {"notes": ["Relaxed CaBr₂: space group Pnnm, 6 atoms in the primitive cell, 33.16 Å³ per atom, 3.34 g/cm³", "Neighbours: Ca has 6 Br (4 at 2.88 and 2 at 2.92 Å) [CaBr₆ octahedron, angles 82 to 98°]. Br has 3 Ca (2 at 2.88 and 1 at 2.92 Å).", "Formation energy: −2.005 eV per atom, from fcc Ca (space group Fm-3m) and solid Br₂ (space group Cmce).", "Magnetism: no moments survive from a start with parallel spins.", "Band gap (AM05): 4.56 eV, direct, at Γ."]}, "run_times": {"this_calculation": ["VASP, AM05 single point, 2 runs (6 atoms): 36 s (120 k-points) and 42 s (24 k-points, spin-polarised, light settings) on 16 vCPUs (AMD EPYC).", "The learned potential PET-OMat, finite-difference Hessian to precondition DFT's relaxation (6 atoms): 9 s on 4 vCPUs (AMD EPYC).", "VASP, AM05 relaxation (6 atoms, 24 k-points, 4 steps): 55 s on 16 vCPUs (AMD EPYC).", "VASP, AM05 single point with band energies (6 atoms, 48 k-points, bands at 82 k-points): 47 s on 16 vCPUs (AMD EPYC).", "Together these used 49 vCPU-minutes."]}}